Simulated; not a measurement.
{"formula": "Y5Ru2", "space_group": "C2/c", "property": "dilute substitutional solute", "of": {"solute": "Si"}, "method": {"name": "r²SCAN supercell, relaxed in a fixed cell and corrected for its strain", "program": "dft", "known_error": "In pure non-magnetic metals, plain r²SCAN missed 22 measured heats of solution by 0.13 eV on average and up to 0.5, 32 changes of volume by 0.6 Å³ and up to 3.8, with transition metals' the worst, and 18 bindings with a vacancy by 0.07 eV and up to 0.2, and all three heats at saturation were 0.3 to 0.7 eV too high; no compound was checked."}, "notes": ["One atom of Si took the place of one of Ru or Y in a supercell of 56 atoms that repeats every 9.7 Å, and the atoms were relaxed in the fixed cell. Each of four unlike sites was calculated.", "An element's sites are numbered in the order in which the structure lists them."], "structure": {"cell": {"a": 15.847, "b": 6.387, "c": 7.271, "beta": 97.19}, "sites": [["Y", "4e", 0, 0.0766, 0.25], ["Y", "8f", 0.0935, 0.3905, 0.9114], ["Y", "8f", 0.2156, 0.0759, 0.3154], ["Ru", "8f", 0.1113, 0.2164, 0.5767]], "relaxed_in": "r²SCAN", "starting_structure": "a calculated one from the Materials Project"}, "values": {"replaces": "Ru", "heat_of_solution_from_its_element_eV": -1.46, "chemical_potential_of_the_replaced_atom_for_that_heat_from_its_element_eV": -0.91, "heat_of_solution_at_saturation_eV": 0.49, "change_of_volume_Å3_per_solute_atom": 5.7}, "ground_state": {"method": "r²SCAN", "program": "dft", "energy_above_hull_meV_per_atom": 0, "magnetic_order": "none"}, "notes_on_the_results": {"notes": ["Its heat of solution on Ru is −1.46 eV, counted from Si (space group Fd-3m), so dissolving it gives off heat. That is for the growth of the host that favours the solute most, with a chemical potential, counted from the element at 0 K, of −0.91 eV for Ru, in equilibrium with solid Y₃Ru from the Materials Project. The heat would be −0.35 eV on Y1, −0.02 eV on Y2 and 0.05 eV on Y3, in the growth that favours each. So those differences needn't be site preferences. The Si prefers the site of Ru to that of Y1 by 1.28 eV where the host is grown poorest in Ru, and the site of Ru to that of Y1 by 0.66 eV where it is poorest in Y. At saturation the heat on Ru is 0.49 eV, with chemical potentials, counted from the elements at 0 K, of −1.95 eV for Si and −0.91 eV for Ru, in equilibrium with solid Y₃Ru from the Materials Project and solid Y₅Si₃ from the Materials Project. The higher the heat at saturation, the less dissolves.", "With the Si on Ru, relaxing moves the nearest atoms: 7 Y by 0.01 to 0.14 Å outwards. The Si ends 0.12 Å off the site, and as nearest neighbours has 8 Y at 2.87 to 3.34 Å. By the cell's stress and the host's bulk modulus, each atom of Si would swell the crystal by 5.7 Å³, or 22% of a mean atom's volume. This state has no moments, and no run started with one on the solute.", "On Y1 the Si would change the volume by −19.7 Å³, and has 4 Ru at 2.45 to 2.50 Å and 4 Y at 3.24 to 3.26 Å. On Y2 it would change the volume by −10.1 Å³, ends 0.60 Å off the site, and has 2 Ru at 2.33 Å. On Y3 it would change the volume by −13.0 Å³, and has 3 Ru at 2.41 to 2.45 Å.", "No site between the atoms was calculated. Each cell was relaxed again after the Si had been pushed 0.3 Å off its place, so that no symmetry could hold it. That gained no more than 0.02 eV. A lower form may still have been missed. Zero-point motion and the entropy of vibrations are left out."]}, "run_times": {"this_property": ["Choice of a supercell: 3 s on 16 vCPUs (AMD EPYC).", "r²SCAN single point, 11 runs: from 60 s (14 atoms, 432 k-points) to 7.4 min (56 atoms, 16 k-points, spin-polarised) on 16 vCPUs, summing to 43 min.", "r²SCAN relaxation in a fixed cell, 12 runs (56 atoms, 16 k-points): from 42 s (5 steps) to 5.8 min (16 steps) on 16 vCPUs, summing to 30 min.", "Together these used 19 vCPU-hours.", "Its runs, timed or not, include those on the perfect crystal, but not any shared ones behind its elements' energies and its competing phases."]}}